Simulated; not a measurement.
{"formula": "HgCdTe2", "space_group": "Pmn2_1", "property": "point defect", "of": {"defect": "La on Hg's site"}, "method": {"name": "HSE06 supercell at one k-point, with the atoms held where r²SCAN+rVV10 left them after a search in PBEsol, and corrected for its size", "program": "VASP 6.6.1, with our DFT code for the band gap and the permittivities, and pydefect 0.10.1 for the correction"}, "notes": ["Charges from +1 to −1 were calculated, in a supercell of 48 atoms whose images lie 11.0 Å apart. There, at one mean-value k-point, away from Γ, VASP relaxed twelve defect structures with PBEsol, and then, with r²SCAN+rVV10, the best at each charge that the defect held. A relaxation stops, often at its first step in the second functional, once it is predicted to gain under 4 meV more in the first or 8 meV in the second, and that gain is counted. One that runs out of steps may have up to 50 meV left. The size correction (after Kumagai and Oba) uses a static permittivity of 13.5 to 14.5 by axis, from our DFT code's perturbation theory with r²SCAN. That functional gives this crystal a direct gap of only 0.34 eV, so the permittivity is a rough one, from a coarse k-mesh that avoids the points of high symmetry.", "Where La has a partly filled d or f shell, its levels are less sure, since its structures and spins come from semilocal functionals, and a hybrid too can misplace such a shell.", "A shallow level's depth isn't the hybrid's own, since the model takes its mass and permittivity from the study in r²SCAN.", "The remaining notes are on the crystal's structure and ground state.", "The ground state's two gaps alone don't show whether spin–orbit coupling has inverted the bands.", "With spin–orbit coupling a gap in r²SCAN+rVV10 is usually too narrow, unless the bands are inverted, so it needn't be nearer the real one than the gap without."], "caution": "Some of these results are doubtful; see the notes after them.", "values": {"host_band_gap_eV": 0.72, "stable_charges": [1, 0], "transition_levels": [{"charges": "+1/0", "above_valence_band_eV": 0.72, "below_conduction_band_eV": 0.0, "kind": "shallow donor"}]}, "structure": {"cell": {"a": 4.604, "b": 7.965, "c": 7.568}, "sites": [["Hg", "2a", 0, 0.0829, 0], ["Cd", "2a", 0, 0.4177, 0.4997], ["Te", "2a", 0, 0.0841, 0.3739], ["Te", "2a", 0, 0.4173, 0.8729]], "relaxed_in": "r²SCAN+rVV10", "starting_structure": "a calculated one from the Alexandria database"}, "ground_state": {"method": "r²SCAN+rVV10", "program": "our DFT code", "energy_above_hull_meV_per_atom": 9, "magnetic_order": "none"}, "notes_on_the_results": {"notes": ["VASP then ran HSE06 on two of the defect's structures and on the perfect cell, with the atoms held. Those are the states that were stable in r²SCAN or might become so, with any other spin that lay lowest in PBEsol but that neither of the two could hold, and the hybrid hasn't tested any other charge. The valence-band top is the perfect cell's highest level, moved by r²SCAN's step from its k-point to the true top, and the gap of 0.7 eV is HSE06's by our DFT code. These values leave out spin–orbit coupling, which narrows the ground state's gap by 0.23 eV.", "As the Fermi level rises through the gap, the defect's charge goes from +1 to 0. (+1/0) is shallow: no deeper state of its electron was found, and a hydrogen-like model with a calculated band mass of 0.065 free-electron masses binds it by under 0.01 eV. No negative state was found to be stable in the gap.", "Counting from the valence-band top, the study from r²SCAN+rVV10's energies, in the same gap, has (+1/0) shallow, under 0.01 eV from the conduction-band bottom by a hydrogen-like model.", "At a charge of +1, it has 6 Te at 3.11 to 3.42 Å, 2 Hg at 3.41 to 3.62 Å and 2 Cd at 3.41 to 3.77 Å, where Hg had 4 Te at 2.83 Å (of which 1 Te is now 4.93 Å away), and lies 2.6 Å off the site.", "At a charge of +1 it has moved so far that it is really an interstitial beside a vacancy. With so narrow a gap in r²SCAN the bands are far from parabolic, so the band mass is rough, and so is a shallow level's depth. Only the nearest neighbours are listed, so longer bonds may be left out.", "Another form of this crystal is 5 meV per atom lower, so this one may be unstable to a distortion that this supercell can't hold.", "The remaining notes are on the crystal's structure and ground state.", "In r²SCAN+rVV10, a gap as narrow as this crystal's is often half the real one, or less."], "on_the_method": {"known_error": "Twenty donors' levels were 0.13 eV from measured ones on average, but the eight deeper than 0.1 eV were 0.3 off and the worst 1.2."}}, "run_times": {"this_property": ["Our DFT code, r²SCAN single point, 2 runs (8 atoms): 10 s (45 k-points) and 20 s (144 k-points) on 4 vCPUs.", "Our DFT code, r²SCAN single point with band energies (8 atoms, 90 k-points, bands at 111 k-points): 14 s on 16 vCPUs (AMD EPYC).", "Our DFT code, r²SCAN single point with band energies, 2 runs (8 atoms, 90 k-points, bands at 4 k-points): 15 to 18 s each on 4 vCPUs (AMD EPYC).", "Our DFT code, HSE06 single point (8 atoms, 54 k-points): 1.8 min on 16 vCPUs (AMD EPYC).", "Our DFT code, r²SCAN single point with band energies (8 atoms, 72 k-points, bands at 4 k-points): 15 s on 4 vCPUs (AMD EPYC).", "Our DFT code, r²SCAN DFPT permittivity and Born charges with their ground state (8 atoms, 45 k-points): 3.0 min on 16 vCPUs (AMD EPYC).", "Our DFT code, r²SCAN DFPT Γ-point phonons with their ground state (8 atoms, 45 k-points): 15 min on 16 vCPUs (AMD EPYC).", "pydefect, finite-size charge corrections, 15 runs: 1 to 3 s each on 4 vCPUs, summing to 36 s.", "Its runs, timed or not, include those on the perfect crystal, and the semilocal search for the defect's structures."]}}